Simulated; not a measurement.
{"formula": "ZrCrSi2", "space_group": "Pbam", "property": "surface energy and work function", "of": {"face": "(1 1 0)", "termination": "2 Si, with 2 Zr at 0.30 Å beneath it as cut"}, "method": {"name": "r²SCAN on a slab", "program": "dft", "known_error": "In our r²SCAN tests on four faces of Fe and Ni, work functions were 0.25 to 1.0 eV too low, and Fe's mean surface energy matched measurement; other magnets' are untested."}, "notes": ["The slab was started in the crystal's magnetic order, and no other was tried at the face.", "The surface stress is rough: in our test on one face of a metal, it went from 0.8 to 1.9 N/m with the mesh and the thickness.", "The moments are sizes, for each element's outermost atoms, however deep those lie. Each is within a sphere whose radius is about 0.4 of its atom's shortest bond, so a change in that bond at the face changes the value by that alone.", "The cut breaks 22.3 Zr–Si (2.77 to 2.89 Å), 11.2 Zr–Cr (3.08 to 3.12 Å), 7.4 Zr–Zr (3.31 to 3.34 Å), 3.7 Cr–Si (2.53 Å) and 3.7 Si–Si (2.42 to 2.46 Å) bonds per nm², for the two new faces together.", "The slab is bare and stoichiometric. A learned potential (PET-OMat) chose its cut and starting positions, from which r²SCAN relaxed it. A reconstruction may have been missed, and no other thickness was tried.", "The remaining notes are on the crystal's structure and ground state.", "r²SCAN puts the magnetic metals Cr, Fe and Co too low in energy beside many of their compounds, so one that has been made can seem unstable, most of all where that element is among its competing phases.", "A non-collinear magnetic order, of which none was calculated, may be lower.", "r²SCAN can give a metal moments that are too large, or that the real one lacks, and can choose the wrong order."], "caution": "The crystal's structure or ground state is in some doubt; see the notes after the results.", "values": {"surface_energy_J_per_m2": 1.76, "work_function_eV": 3.94, "tensile_surface_stress_averaged_over_directions_N_per_m": 1.4, "outer_atoms_move_out_from_slab_middle_A": {"Si": {"least": -0.54, "greatest": 0.07}}, "moment_within_spheres_of_topmost_atoms_μB": {"Cr": 2.83}, "their_moment_within_spheres_in_the_crystal_μB": {"Cr": 1.73}}, "structure": {"cell": {"a": 9.216, "b": 9.92, "c": 7.947}, "sites": [["Zr", "4g", 0.1695, 0.181, 0], ["Zr", "8i", 0.1723, 0.453, 0.2465], ["Cr", "4e", 0, 0, 0.2464], ["Cr", "8i", 0.0797, 0.7523, 0.25], ["Si", "4g", 0.0373, 0.617, 0], ["Si", "4g", 0.128, 0.8973, 0], ["Si", "4h", 0.0364, 0.6191, 0.5], ["Si", "4h", 0.1171, 0.9011, 0.5], ["Si", "8i", 0.1712, 0.1819, 0.3514]], "relaxed_in": "r²SCAN", "starting_structure": "a calculated one from the Materials Project", "slab": {"atoms": 96, "thickness_A": 13.5, "surface_cell": {"a": 7.95, "b": 13.53, "gamma": 90.0}}}, "ground_state": {"method": "r²SCAN", "program": "dft", "energy_above_hull_meV_per_atom": 37, "magnetic_order": "antiferromagnetic"}, "notes_on_the_results": {"notes": ["The remaining notes are on the crystal's structure and ground state.", "In its magnetic order, a distortion shifts atoms by up to 0.02 Å, which is averaged out in the structure that is given."]}, "run_times": {"this_property": ["The learned potential PET-OMat, first guess at the structure, which DFT may not use (96 atoms): 12 s on 4 vCPUs (AMD EPYC).", "The learned potential PET-OMat, screening and relaxations of candidate slabs (at most 96 atoms, 1 face): 71 s on 16 vCPUs (AMD EPYC).", "r²SCAN relaxation in a fixed cell (96 atoms, 15 k-points, spin-polarised, cell with vacuum, 6 steps): 7.5 min on 16 vCPUs (AMD EPYC).", "r²SCAN single point, 2 runs (96 atoms, spin-polarised): 4.3 min (140 k-points) and 7.3 min (28 k-points, cell with vacuum) on 16 vCPUs (AMD EPYC).", "Together these used 5.4 vCPU-hours."]}}